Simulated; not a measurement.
{"formula": "RbNaThCl6", "space_group": "P-31c", "property": "band gap", "method": {"name": "HSE06, without phonons or spin–orbit coupling, but for the values that name the coupling", "program": "dft"}, "notes": ["HSE06's band edges were sought on its k-mesh, at points where the ground state's bands lie at or near their edges, and where its own levels pointed to a narrower gap. So a place that symmetry doesn't fix is usually taken from those bands, and is only rough.", "The change that spin–orbit coupling makes to the gap is from HSE06 made self-consistent with it.", "Coordinates of k are in the reciprocal axes of the conventional cell."], "values": {"band_gap_eV": 6.81, "gap_type": "indirect, but nearly direct", "valence_top_at": "near k = (0.18, 0.18, 0.42)", "conduction_bottom_at": "M", "least_direct_gap_eV": 6.83, "least_direct_gap_at": "near k = (0.67, −0.33, 0.33)", "band_gap_with_spin_orbit_eV": 6.73, "gap_type_with_spin_orbit": "direct, or nearly so", "least_direct_gap_with_spin_orbit_eV": 6.73}, "structure": {"cell": {"a": 7.158, "c": 13.543}, "sites": [["Rb", "2b", 0, 0, 0], ["Na", "2c", "1/3", "2/3", 0.25], ["Th", "2d", "2/3", "1/3", 0.25], ["Cl", "12i", 0.0091, 0.3764, 0.6363]], "relaxed_in": "r²SCAN+rVV10", "starting_structure": "a calculated one from the Alexandria database"}, "ground_state": {"method": "r²SCAN+rVV10", "program": "dft", "energy_above_hull_meV_per_atom": 51, "band_gap_eV": 5.39, "band_gap_with_spin_orbit_eV": 5.29, "magnetic_order": "none"}, "notes_on_the_results": {"on_the_method": {"known_error": "In our tests on 19 halides to which it gave over 6 eV, HSE06 was 2 eV narrower than the measured gap on average."}}, "run_times": {"this_property": ["HSE06 single point with band energies, 2 runs (18 atoms, 12 k-points): 27 s (bands at 2 k-points) and 40 s (bands at 6 k-points) on 16 vCPUs.", "HSE06+SOC single point with band energies (18 atoms, 12 k-points, bands at 2 k-points): 3.7 min on 32 vCPUs (Intel Xeon).", "Together these used 2.3 vCPU-hours."]}}